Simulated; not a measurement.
{"formula": "BaMoO4", "space_group": "I4_1/a", "property": "a structure, formation energy and energy above competing phases from up to four learned potentials", "method": {"name": "a look by learned potentials, starting from the crystal as relaxed in r²SCAN", "program": "UPET 0.3.1; MACE 0.3.16; ASE 3.30", "run_in": "the learned potential PET-MAD", "as_run": ["Learned potentials relaxed the crystal again, with its symmetry kept, so the structure and all values here come from their relaxations and not from DFT's. They give no moments and no gap. This is PET-MAD's structure."], "in_general": "Up to four learned potentials, and not DFT, relax the crystal, its elements and its likeliest competing phases: PET-MAD 1.6 and PET-OMATPES, which learned r²SCAN, and PET-OMat and MACE-MPA-0, which learned PBE. The first that suits it gives the values. None has dispersion or tells magnetic orders apart. For nine in ten dense, nonmagnetic crystals, volume was within 1% of r²SCAN's, and energy above competing phases within 25 meV per atom. ASE relaxes each structure, and our own scripts compare their energies. A gas is taken as a solid, with a fixed correction to r²SCAN's gas in the potentials that learned that functional."}, "notes": ["potential | learned from | space group | volume (Å³ per atom) | formation energy (eV per atom) | height above the lowest mixture (meV per atom) | height above the formula's lowest other listed structure (meV per atom)", "Fixed settings of the potentials' relaxations of a crystal and its competing phases, unless a run says otherwise: BFGS moves the atoms and the cell together, in steps of up to 0.15 Å, until the forces are under 0.003 eV/Å or ten energies in a row lie within 0.04 meV per atom. It stops after 300 steps, or fewer in a cell of over 20 atoms, and has then settled only if its energy moved by under 2 meV per atom in the last fifth of those steps."], "structure": {"origin_choice": 2, "cell": {"a": 5.615, "c": 12.761}, "sites": [["Ba", "4a", 0, 0.25, 0.125], ["Mo", "4b", 0, 0.25, 0.625], ["O", "16f", 0.1209, 0.0177, 0.7025]], "relaxed_in": "r²SCAN", "starting_structure": "a measured one from the Crystallography Open Database"}, "values": {"volume_in_a_learned_potential_at_its_own_relaxed_structure_in_Å³_per_atom": 16.76, "formation_energy_in_a_learned_potential_at_its_own_relaxed_structures_in_eV_per_atom": -2.766, "energy_above_competing_phases_in_a_learned_potential_at_its_own_relaxed_structures_in_meV_per_atom": -107}, "notes_on_the_results": {"notes": ["Learned potentials relaxed the crystal again, with its symmetry kept, so the structure and all values here come from their relaxations and not from DFT's. They give no moments and no gap. This is PET-MAD's structure.", "Relaxed BaMoO₄: space group I4_1/a, 12 atoms in the primitive cell, 16.76 Å³ per atom, 4.91 g/cm³", "{\"group\": \"I4_1/a\", \"origin\": 2, \"cell\": {\"a\": 5.613, \"c\": 12.765}, \"sites\": [[\"Ba\", \"4a\", 0, 0.25, 0.125], [\"Mo\", \"4b\", 0, 0.25, 0.625], [\"O\", \"16f\", 0.12, 0.0166, 0.7023]]}", "Neighbours: Ba has 8 O (4 at 2.75 and 4 at 2.79 Å) [BaO₈ triangular dodecahedron]. Mo has 4 O at 1.77 Å [MoO₄ tetrahedron]. O has 1 Mo at 1.77 Å and 2 Ba at 2.75 and 2.79 Å. The shortest Ba–Mo distance is 3.97 Å.", "PET-MAD | r²SCAN | I4_1/a | 16.76 | −2.766 | −107 | −37", "PET-OMATPES | r²SCAN | I4_1/a | 16.68 | −2.773 | −112 | −41", "PET-OMat | PBE | I4_1/a | 17.42 | not given | not given | −35", "MACE-MPA-0 | PBE | I4_1/a | 17.58 | not given | not given | −57", "Each potential's energies are on its own scale. It relaxed the elements too, and the listed phases that were likeliest to compete: 3 compounds of other formulas and one other structure of this formula. In PET-MAD the energy above these competing phases is −107 meV per atom, which is the height above the mixture.", "PET-OMat and MACE-MPA-0 learned the oxides and fluorides of Mo with a Hubbard U and the metal without, so those energies can't be compared. Given the above, the following numbers count as no result, and can be far off. PET-OMat gave a formation energy of −1.713 eV per atom and a height of −123 meV per atom above the lowest mixture. MACE-MPA-0 gave a formation energy of −1.598 eV per atom and a height of −133 meV per atom above the lowest mixture.", "In each potential, the lowest mixture is 67% Ba₃Mo₂O₉ (structure by analogy, space group R-3c) and 33% BaMo₃O₁₀ (from the Materials Project, space group P2_1/c), by atoms. In each potential, the formula's lowest other listed structure is BaMoO₄ (structure by analogy, space group Pnma).", "Relaxing the crystal took 11 steps in PET-MAD, 13 steps in PET-OMATPES (from PET-MAD's result), 18 steps in PET-OMat and 19 steps in MACE-MPA-0."]}, "run_times": {"this_calculation": ["The learned potentials MACE-MPA-0, PET-MAD, PET-OMat and PET-OMATPES, relaxation in each, 10 runs: from 24 s (1 atom) to 1.7 min (56 atoms) on 4 vCPUs (AMD EPYC), summing to 7.6 min."]}}